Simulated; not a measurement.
{"formula": "TiRh3", "space_group": "P6_3/mmc", "property": "orbital make-up of the electronic states", "method": {"name": "r²SCAN, with Löwdin's projections of the states", "program": "our DFT code", "known_error": "In our tests on 61 crystals, our DFT code and VASP agreed within 0.05 eV on a centre and 1 point on a share nine times in ten, but another choice of orbitals often changes a share by 10 to 60% of itself, and typically moves a centre by 0.1 eV, or by 0.3 for an early metal's d and 0.7 for a metal's p."}, "notes": ["Our DFT code projects the states on free atoms' orbitals, made orthogonal by Löwdin's method, and our own script averages over energy, so counts and shares are approximate.", "A shell's centre is the mean energy of the middle 80% of its filled states, over all its element's atoms, and its marks are the means around their 10% and 90% points. Its count includes its share of the bonds, so a formally empty shell has one too.", "Energies are from the Fermi level, and states are counted down to −12 eV, or −17 for Ti 3d. A shell may have gaps between its marks, so its centre is a mean and needn't be a level. Weight in a distant band can pull a mark far out, and the centre too.", "Densities of states are of both spins, and are converged to about 5%, except beside narrow peaks and in dips. Those at the Fermi level are averaged over about 0.1 eV, so beside a steep edge they take in its tail.", "The rest of the states lies in shells that aren't named, such as most elements' outer s, or in no orbital, as between the atoms. Most metals' empty p shells aren't projected on, so their neighbours' counts and shares take in part of that weight."], "structure": {"cell": {"a": 5.461, "c": 4.332}, "sites": [["Ti", "2c", "1/3", "2/3", 0.25], ["Rh", "6h", 0.8339, 0.6678, 0.25]], "relaxed_in": "r²SCAN", "starting_structure": "a calculated one from the Open Quantum Materials Database"}, "values": {"filled_shells": {"Ti 3d": {"electrons_per_atom": 2.7, "centre_eV": -2.45, "lower_mark_eV": -5.0, "upper_mark_eV": -0.5}, "Rh 4d": {"electrons_per_atom": 8.2, "centre_eV": -2.96, "lower_mark_eV": -5.0, "upper_mark_eV": -0.9}}, "states_at_the_fermi_level_per_eV_per_atom": 0.76, "mean_states_per_eV_per_atom_in_ranges_from_the_fermi_level": {"−1.5 to 0 eV": 1.1, "−0.3 to 0 eV": 0.77, "0 to 0.3 eV": 0.87, "0 to 1.5 eV": 0.7}, "shares_at_the_fermi_level_percent": {"Rh 4d": 60, "Ti 3d": 25, "the rest": 15}, "states_at_the_fermi_level_per_eV_per_atom_of_its_element": {"Ti 3d": 0.76, "Rh 4d": 0.61}}, "ground_state": {"method": "r²SCAN", "program": "our DFT code", "energy_above_hull_meV_per_atom": 23, "magnetic_order": "none"}, "notes_on_the_results": {"notes": ["Within 1.5 eV of the Fermi level the density of states, per eV and atom and averaged over about 0.1 eV, is highest (1.55) at −0.85 eV. Within 1.5 eV of the Fermi level it is lowest (0.083) at +1.05 eV.", "The remaining notes are on the crystal's structure and ground state.", "The crystal lies 23 meV per atom above another structure of this formula, a measured one (COD 1537861) in space group Pm-3m."]}, "run_times": {"this_property": ["Our DFT code, r²SCAN single point with density of states (8 atoms, 8×8×8 k-mesh, 2,940-point k-mesh for the density of states): 42 s on 4 vCPUs (Intel Xeon)."]}}